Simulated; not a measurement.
{"formula": "NiRh2Pt6", "space_group": "C2/m", "property": "plasma frequency and Fermi velocity", "method": {"name": "r²SCAN", "program": "The DFT code and BoltzTraP2 26.3.1", "known_error": "In our tests on 28 metals, its plasma frequencies missed the measured ones by 13% in the median and were mostly too high, most of all in the magnets Fe and FeSn, at 1.7 and 2.6 times the measured."}, "notes": ["The sums over the Fermi surface are at 300 K, without spin–orbit coupling. The plasma frequency is Drude's, unscreened. All electrons are taken to have one mean free path λ, which isn't calculated. Correlations that make electrons heavier are left out.", "These are the figures of the magnetic order that is given, and can change much with that order.", "The remaining notes are on the crystal's structure and ground state.", "The magnetic orders were compared without spin–orbit coupling, which is strong on Rh, and can change which is lowest.", "r²SCAN can give a metal moments that are too large, or that the real one lacks, and can choose the wrong order."], "structure": {"cell": {"a": 14.223, "b": 2.75, "c": 8.233, "beta": 124.9}, "sites": [["Ni", "2a", 0, 0, 0], ["Rh", "4i", 0.331, 0, 0.6643], ["Pt", "4i", 0.003, 0, 0.3267], ["Pt", "4i", 0.3323, 0, 0.3331], ["Pt", "4i", 0.3402, 0, 0.9971]], "relaxed_in": "r²SCAN", "starting_structure": "a calculated one from the Alexandria database"}, "values": {"plasma_frequency_eV": 5.15, "rms_fermi_velocity_1e5_m_per_s": 3.7, "resistivity_times_mean_free_path_1e-16_ohm_m2": 7.98, "lowest_plasma_frequency_eV": 3.19, "highest_plasma_frequency_eV": 6.47, "resistivity_times_mean_free_path_along_best_axis_1e-16_ohm_m2": 5.15, "resistivity_times_mean_free_path_along_worst_axis_1e-16_ohm_m2": 18.2}, "ground_state": {"method": "r²SCAN", "program": "dft", "energy_above_hull_meV_per_atom": 24, "magnetic_order": "antiferromagnetic"}, "notes_on_the_results": {"notes": ["The plasma frequency is 6.47 eV along b, 5.24 at 20° from the normal to the ab plane and 3.19 at 20° from a, with a root mean square of 5.15. On their own k-mesh, these sums have 1.08 states per eV and atom at the Fermi level.", "The resistivity times λ is 5.15 × 10⁻¹⁶ Ω m² along b, 7.89 at 19° from the normal to the ab plane and 18.2 at 19° from a, with a harmonic mean of 7.98.", "These figures aren't quite converged: between the two densest k-meshes that gave a result, the lowest, the middle and the highest plasma frequency differ by 0.17, 0.20 and 0.10 eV, and their root mean square by 3%."]}, "run_times": {"this_property": ["r²SCAN single point with band energies, 100 runs (18 atoms, 324 k-points, spin-polarised): from 59 s (bands at 160 k-points) to 4.2 min (bands at 248 k-points) on 16 vCPUs, summing to 3.1 h.", "BoltzTraP2, band interpolation and Boltzmann transport, 4 runs (18 atoms): from 8 s (52 bands, 91 irreducible k-points) to 34 s (54 bands, 1,594 irreducible k-points) on 4 vCPUs (AMD EPYC), summing to 64 s.", "BoltzTraP2, band interpolation and Boltzmann transport (18 atoms, 54 bands, 4,865 irreducible k-points): 80 s on 32 vCPUs (Intel Xeon).", "Together these used 51 vCPU-hours."]}}